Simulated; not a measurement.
{"material": "amorphous Hf₆₃Al₃₇ oxide", "family": "amorphous high-κ oxides", "design": {"base": "Hf", "second": "Al", "second_percent": 37, "third": null, "third_percent": 0, "fourth": null, "fourth_percent": 0, "nitrogen": 0}, "nominal_atomic_percent": {"Al": 13.14, "Hf": 22.38, "O": 64.48}, "method": "One cell of this glass, which learned potentials quenched from the melt and DFT then relaxed. One cell's values scatter about the glass's. Springs kept the hot anions from pairing. So fast a quench leaves more disorder than a real glass has, and the composition may really crystallise or unmix. VASP then calculated the cells in r²SCAN+rVV10 at one k-point, without spin. A cell counts as relaxed if no force is over 0.15 eV/Å. A learned potential proposes how the ions follow a strain or a field, and directions in which it slides are pinned. That can leave one cell's modulus a fifth too high. The moduli are Voigt's averages, an upper bound. Neighbours are counted within 1.32 times the cation's usual distance to its three nearest anions, and their means are over the cations. The mean bond length averages each kind of bond's median. The formation energy is from the elements' crystals and molecules, whose runs had their own cutoff and k-meshes, with no correction. The electrons' responses are plain r²SCAN's. The spectrum is of independent electrons on a finer mesh, with the empty bands raised by HSE06's shift. Tauc's line is fitted where α is 30,000 to 200,000 per cm, and no gap is given where it ends well below the cells' lowest transitions. The index is at 633 nm, from ε∞ in a finite field, with that spectrum's dispersion.", "check_against_measurements": {"summary": "Against measurements on dense films and bulk glasses of oxides and oxynitrides, this method's mean error, and its root-mean-square error in a change, were: density 1% low and 5% (45 cases); Young's modulus 18% low and 21% (29 cases); index 1% high and 3% (34 cases); dielectric constant κ 3% low and 37% (76 cases); Tauc gap 13% low and 23% (31 cases, and 1 with no value). Over amorphous materials of all sorts, they were 1% high and 2% for 50 bond lengths, and 1% high and 13% for 53 coordination numbers. No formation energy or thermal conductivity was compared.", "properties": {"density": {"bar": "met", "least_change_taken_as_resolved": "12%"}, "Young's modulus": {"bar": "missed, with an error in a change of 21% (23% among films), against a bar of 11% and 64% for predicting no change", "least_change_taken_as_resolved": "26%"}, "refractive index": {"bar": "missed, with an error in a change of 4.1% among films, against a bar of 3.5% and 19% for predicting no change", "least_change_taken_as_resolved": "7%"}, "dielectric constant κ": {"bar": "missed, with an error in a change of 37% (45% among films), against a bar of 15% and 90% for predicting no change", "least_change_taken_as_resolved": "57%"}, "Tauc gap": {"bar": "missed, with an error in a change of 23%, against a bar of 9% and 39% for predicting no change", "least_change_taken_as_resolved": "26%"}, "mean bond length": {"bar": "missed, with an error in a change of 2.7% among films, against a bar of 2% and 22% for predicting no change", "least_change_taken_as_resolved": "4%"}, "mean coordination number": {"bar": "missed, with an error in a change of 13% (15% among films), against a bar of 10% and 69% for predicting no change", "least_change_taken_as_resolved": "17%"}}}, "atoms_in_the_cell": {"Al": 14, "Hf": 23, "O": 67}, "density_g_per_cm3": 7.626, "youngs_modulus_gpa": 159.644, "mean_coordination": 5.757, "mean_bond_length_angstrom": 2.022, "formation_energy_ev_per_atom": -3.547, "bulk_modulus_gpa": 126.514, "shear_modulus_gpa": 61.892, "failures": [], "structure_from_the_learned_potential": {"cubic_cell_side_angstrom": 10.677, "positions_angstrom": {"Al": [[2.569, 6.022, 8.807], [0.418, 6.043, 6.45], [5.172, 1.234, 4.915], [0.232, 9.221, 6.282], [7.844, 5.116, 9.472], [0.601, 10.218, 3.765], [6.73, 5.593, 1.46], [9.175, 8.292, 10.197], [5.124, 4.442, 9.827], [6.617, 10.64, 9.673], [3.223, 9.278, 4.509], [10.503, 1.971, 6.369], [2.412, 9.366, 8.763], [1.246, 6.576, 3.43]], "Hf": [[1.229, 9.049, 1.016], [10.322, 5.686, 1.11], [2.663, 4.372, 0.955], [5.71, 9.363, 6.891], [2.941, 1.159, 3.003], [3.269, 1.426, 10.13], [6.145, 8.934, 1.708], [3.732, 6.5, 6.039], [0.83, 3.482, 3.912], [8.739, 0.131, 1.344], [6.207, 2.319, 8.06], [0.336, 3.816, 9.11], [8.237, 7.352, 7.425], [5.095, 4.297, 4.001], [8.293, 2.972, 3.141], [3.138, 2.997, 7.01], [8.364, 4.324, 6.183], [9.842, 0.103, 8.705], [4.762, 7.683, 9.543], [8.408, 7.193, 3.517], [5.857, 2.083, 1.273], [4.063, 7.118, 2.737], [8.251, 10.256, 4.89]], "O": [[5.03, 2.285, 6.283], [4.374, 3.265, 0.368], [4.628, 3.615, 8.341], [10.194, 4.776, 7.345], [3.636, 4.417, 5.478], [8.578, 6.787, 9.451], [4.577, 7.759, 0.912], [3.698, 5.512, 10.202], [4.258, 6.354, 7.963], [7.666, 9.062, 3.353], [3.663, 0.394, 4.707], [3.988, 0.927, 1.351], [2.172, 9.907, 2.797], [0.763, 5.409, 4.819], [9.666, 3.007, 5.112], [8.396, 6.239, 5.274], [0.919, 1.329, 3.682], [10.533, 2.037, 8.203], [1.179, 5.267, 10.384], [6.599, 0.204, 1.632], [7.964, 2.168, 1.346], [7.055, 3.861, 4.638], [8.159, 8.885, 0.863], [5.968, 9.196, 10.321], [2.638, 7.293, 4.337], [1.771, 2.742, 10.563], [2.12, 7.441, 1.953], [9.414, 4.454, 10.223], [10.335, 10.001, 10.46], [1.591, 9.612, 5.231], [0.895, 9.738, 7.921], [6.79, 3.596, 9.61], [6.455, 3.991, 2.181], [8.608, 1.003, 3.473], [6.416, 6.975, 2.489], [4.111, 5.114, 2.366], [1.948, 6.547, 7.093], [6.311, 7.875, 8.073], [3.005, 1.37, 8.183], [2.531, 7.737, 9.496], [10.294, 7.019, 2.941], [9.976, 9.217, 4.635], [4.649, 8.987, 3.241], [4.197, 8.531, 5.859], [7.895, 2.667, 7.157], [2.535, 3.098, 2.796], [2.309, 10.274, 10.349], [4.146, 9.347, 8.373], [2.087, 4.302, 8.198], [5.101, 2.162, 3.404], [10.47, 10.012, 2.171], [9.99, 3.728, 2.585], [10.236, 7.581, 6.703], [10.578, 7.558, 0.361], [6.493, 0.253, 7.937], [8.424, 5.806, 1.844], [7.566, 8.747, 6.108], [1.415, 2.646, 5.903], [6.324, 0.062, 5.305], [9.789, 0.287, 6.43], [5.118, 6.228, 4.526], [7.535, 5.373, 7.69], [8.852, 9.052, 8.541], [8.244, 0.606, 9.971], [1.271, 5.116, 2.331], [6.294, 5.795, 10.435], [5.49, 1.32, 9.958]]}}, "structure_relaxed_by_dft": {"cubic_cell_side_angstrom": 10.655, "positions_angstrom": {"Al": [[2.541, 6.018, 8.809], [0.412, 6.029, 6.438], [5.161, 1.232, 4.9], [0.227, 9.192, 6.268], [7.826, 5.102, 9.462], [0.599, 10.189, 3.748], [6.694, 5.59, 1.468], [9.156, 8.274, 10.175], [5.106, 4.442, 9.797], [6.611, 10.618, 9.657], [3.219, 9.26, 4.509], [10.464, 1.975, 6.362], [2.411, 9.368, 8.74], [1.247, 6.556, 3.427]], "Hf": [[1.239, 9.012, 0.995], [10.298, 5.668, 1.125], [2.666, 4.375, 0.957], [5.701, 9.34, 6.874], [2.943, 1.142, 2.982], [3.273, 1.438, 10.101], [6.129, 8.934, 1.697], [3.719, 6.478, 6.04], [0.849, 3.473, 3.901], [8.73, 0.126, 1.349], [6.193, 2.304, 8.041], [0.332, 3.809, 9.091], [8.207, 7.332, 7.414], [5.057, 4.271, 3.991], [8.277, 2.977, 3.133], [3.123, 2.983, 6.994], [8.341, 4.316, 6.156], [9.817, 0.101, 8.684], [4.752, 7.661, 9.531], [8.385, 7.199, 3.498], [5.86, 2.097, 1.255], [4.062, 7.113, 2.742], [8.23, 10.247, 4.884]], "O": [[5.022, 2.288, 6.263], [4.361, 3.265, 0.366], [4.603, 3.594, 8.329], [10.175, 4.756, 7.328], [3.598, 4.401, 5.468], [8.558, 6.768, 9.434], [4.555, 7.766, 0.916], [3.689, 5.516, 10.189], [4.245, 6.329, 7.96], [7.649, 9.073, 3.326], [3.645, 0.401, 4.709], [3.99, 0.921, 1.327], [2.175, 9.87, 2.783], [0.769, 5.396, 4.815], [9.643, 3.006, 5.09], [8.388, 6.213, 5.24], [0.925, 1.327, 3.645], [10.519, 2.03, 8.191], [1.177, 5.272, 10.356], [6.592, 0.218, 1.587], [7.968, 2.174, 1.337], [7.02, 3.844, 4.631], [8.144, 8.852, 0.872], [5.979, 9.163, 10.282], [2.635, 7.268, 4.335], [1.764, 2.744, 10.554], [2.117, 7.4, 1.951], [9.389, 4.441, 10.208], [10.313, 9.97, 10.439], [1.584, 9.584, 5.216], [0.885, 9.709, 7.904], [6.762, 3.59, 9.601], [6.445, 3.982, 2.176], [8.597, 1.002, 3.46], [6.385, 6.976, 2.498], [4.131, 5.116, 2.342], [1.933, 6.541, 7.098], [6.292, 7.841, 8.048], [2.992, 1.341, 8.148], [2.516, 7.743, 9.494], [10.274, 6.991, 2.934], [9.945, 9.189, 4.622], [4.641, 8.985, 3.25], [4.184, 8.504, 5.853], [7.891, 2.653, 7.143], [2.581, 3.103, 2.815], [2.305, 10.272, 10.323], [4.144, 9.337, 8.356], [2.087, 4.289, 8.188], [5.103, 2.139, 3.382], [10.453, 9.971, 2.162], [9.976, 3.732, 2.572], [10.203, 7.561, 6.688], [10.552, 7.537, 0.363], [6.492, 0.248, 7.92], [8.392, 5.805, 1.844], [7.546, 8.713, 6.072], [1.398, 2.637, 5.886], [6.308, 0.063, 5.3], [9.756, 0.29, 6.414], [5.114, 6.194, 4.535], [7.519, 5.347, 7.678], [8.822, 9.028, 8.517], [8.231, 0.606, 9.953], [1.278, 5.09, 2.337], [6.268, 5.795, 10.417], [5.481, 1.321, 9.924]]}}, "run_times": ["melt and quench on the learned potential PET-MAD-S 1.6 (with VASP's single points, to correct its pressure), 4 runs (96 to 104 atoms): 3,769 to 6,631 s each on 4 vCPUs (AMD EPYC, Intel Xeon).", "r²SCAN+rVV10 relaxation in VASP, 6 runs (96 to 104 atoms): 254 to 632 s each on 16 vCPUs (AMD EPYC, Intel Xeon).", "r²SCAN response to a field in VASP, 4 runs (96 to 104 atoms): 673 to 1,090 s each on 16 vCPUs (AMD EPYC, Intel Xeon).", "r²SCAN+rVV10 force constants in VASP, 4 runs (96 to 104 atoms): 527 to 614 s each on 16 vCPUs (AMD EPYC).", "r²SCAN+rVV10 elastic constants in VASP, 6 runs (96 to 104 atoms): 765 to 1,370 s each on 16 vCPUs (AMD EPYC, Intel Xeon).", "HSE06 levels in VASP, 4 runs (96 to 104 atoms): 129 to 412 s each on 16 vCPUs (AMD EPYC, Intel Xeon).", "r²SCAN optical spectrum in VASP, 4 runs (96 to 104 atoms): 561 to 889 s each on 16 vCPUs (AMD EPYC, Intel Xeon).", "melt and quench on the learned potential PET-MAD-S 1.6, 2 runs (96 to 104 atoms): 3,373 to 3,674 s each on 4 vCPUs (Intel Xeon)."]}